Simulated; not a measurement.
{"formula": "CuFeS2", "space_group": "I-42d", "property": "magnetic ground state among collinear orders", "method": {"name": "r²SCAN", "program": "dft", "known_error": "On insulators without a U in our tests, it told rightly whether a magnet has a net moment or is an antiferromagnet in 124 of 135, missed measured ordered moments by 0.4 μB on average, and gave an order to 9 of 22 that really have none. Its competing phases and elements may have used one too. Put on one zero, their energies agreed within 0.13 meV per atom in nine of ten, but about one magnetic run in fifty ended in another state."}, "notes": ["The moments are spins alone, and a site's is that within a sphere whose radius is about 0.4 of its atom's shortest bond.", "r²SCAN's large moments can open a gap in a chalcogenide or pnictide of Fe, Co or Ni that is really a metal, as FeSe is, though a real gap may also be over twice as wide."], "caution": "Some of these results are doubtful; see the notes after them.", "values": {"magnetic_order": "antiferromagnetic", "kind_of_order_is_decided_in_this_method": true, "net_moment_μB_per_formula_unit": 0.0, "site_moments_μB": {"Fe": [3.36, -3.36]}, "list_of_orders": [{"order": "the ground state's order (spins opposed in all of the Fe–Fe pairs at 3.72 Å and none at 5.28 Å)", "energy_meV_per_magnetic_atom": -367}, {"order": "spins opposed in 3/4 of the Fe–Fe pairs at 3.72 Å and half at 5.28 Å", "energy_meV_per_magnetic_atom": -300}, {"order": "spins opposed in half of the Fe–Fe pairs at 3.72 Å and none at 5.28 Å", "energy_meV_per_magnetic_atom": -203}, {"order": "spins opposed in half of the Fe–Fe pairs at 3.72 Å and all at 5.28 Å", "energy_meV_per_magnetic_atom": -195}, {"order": "parallel spins", "energy_meV_per_magnetic_atom": 0}]}, "structure": {"cell": {"a": 5.262, "c": 10.398}, "sites": [["Cu", "4a", 0, 0, 0], ["Fe", "4b", 0, 0, 0.5], ["S", "8d", 0.2548, 0.25, 0.125]], "relaxed_in": "r²SCAN", "starting_structure": "a measured one from the Crystallography Open Database"}, "measured": ["The measured magnetic order of its Fe atoms is antiferromagnetic, collinear (quoted by Brekke et al., arXiv:2208.08242, 2022).", "The measured ordered moment of its Fe atoms is 3.57 μB, at 4.2 K, by neutron diffraction, on a powdered natural specimen (Knight et al., The Canadian Mineralogist, 2011).", "A real order can be non-collinear, or repeat over a longer distance than any of the few arrangements that are calculated.", "An ordered moment that is measured by neutrons includes the orbital part, and in an antiferromagnet is lowered by zero-point fluctuations of the spins, while a calculated one is the spin within a sphere."], "ground_state": {"method": "r²SCAN", "program": "dft", "energy_above_hull_meV_per_atom": 0}, "notes_on_the_results": {"notes": ["By their coarse meshes of k-points, the list's energies can be several meV off.", "Spins are opposed in all of the Fe–Fe pairs at 3.70 Å and in none at 5.26 Å. The spins form alternating (001) layers, 2.6 Å apart.", "This is the lowest state found from 11 collinear starts. The list's distances and energies, per Fe, are from rougher runs with fewer k-points, on the structure relaxed from parallel spins. With the two compared states relaxed and with the full k-points, this state lies 392 meV per Fe below parallel spins. The list leaves out further states, from −126 up. In the list, the state at 0 is a metal."]}}